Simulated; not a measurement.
{"material": "A free film of α (corundum, R-3c) Al2O3 with (10-10) faces, 12 layers of cations thick, with its lattice free, bare", "series": ["A free film of α (corundum, R-3c) Al2O3 with (10-10) faces, 12 layers of cations thick, bare. What changes is the strain."], "method": "Plane-wave PAW DFT in VASP 6.6.1, with static nuclei and a 600 eV cutoff, on a neutral periodic film of Al48O72 with 14 Å of vacuum and a dipole correction. It was cut from the crystal's r²SCAN+rVV10 structure (indexed on a cell of 4.750, 4.750 and 12.963 Å at 90.0°, 90.0° and 120.0°), with a face of 4.750 × 12.963 Å at 90.0°. Energies are on a 2×1 k-mesh that is shifted off Γ. There is no vibrational energy, substrate or electrode. It began as the film that was found at that lattice with the help of the learned potential PET-MAD, whose search is in its own record, and r²SCAN+rVV10 then relaxed its atoms and its face's cell, with steps from PET-MAD. Areas are those before that, and its bonds are compared with the crystal's with that strain undone. Every atom was free, with no symmetry. The other functionals' values are single points on that structure and on its crystal's. By our own marks, a film keeps its phase if at most a twentieth of its middle layers' bonds break, as few are new, and as vectors they lie within 0.35 Å of the crystal's on average. A bond that moves by over 1.2 Å counts as broken.", "known_errors": ["r²SCAN+rVV10's bare surface energies, as means over Wulff shapes, against 17 measured on oxides, nearly all by calorimetry on powders: 28% off on average (our mark is 25%), and 7 are too large in size; the changes between them are 79% off (mark 50%), and 37 of 49 go the right way. This missed our marks. The measurements disagree too: monoclinic ZrO2 has 3.45 J/m² by its heat of solution (Radha et al., 2009), and 1.93 by that of adsorbing water (Drazin and Castro, 2015).", "r²SCAN+rVV10's shifts of the outer atoms, against 18 from diffraction on TiO2, Al2O3, MgO and ZnO: 64% off on average (our mark is 40%), and 12 are too large in size; 16 of 18 have the right sign. This missed our marks.", "The crystals' ionisation energies in HSE06, one-shot or self-consistent, against 9 from photoemission on oxides and GaN: 7% off on average (our mark is 10%), and 3 are too large in size; the changes between them are 71% off (mark 50%), and 24 of 27 go the right way. This missed our marks.", "A search with twice the effort, from another seed, found a lower form, by over 0.02 J/m², in 0 of 40 bare films that keep their phase. The largest gain was 0.00 J/m², or 0% of their mean surface energy.", "The records give the forms so found, but a film with no such start may have missed as much.", "In PBEsol, Quantum ESPRESSO's energies for each area differ from VASP's by 1.1% on average, in 82 of our bare films.", "On average over the 27 of our bare Al2O3 films that had both, one-shot HSE06 differs from self-consistent HSE06 by 0.2% in the energy for each area, +0.06 eV (+0.8%) in the ionisation energy and -0.01 eV (-0.2%) in the gap."], "thickness_at_the_crystal's_density_nm": 1.65, "r²SCAN+rVV10_phase": "Of the 144 bonds that its middle has as cut, it has broken 0, and it has made 0 new. As vectors they lie 0.03 Å from the crystal's. The coordination there is 5.8. So it keeps its phase.", "energies": {"about": "The film's energy over that of its crystal, for the area of its two faces, so it's their mean.", "surface_energy_J_per_m2": {"r²SCAN+rVV10": 2.62, "r²SCAN": 2.374, "PBEsol": 2.29, "LDA": 2.536, "spread_as_percent_of_the_main_value": 13}, "the_compound's_usual_phase": "α (corundum, R-3c)", "the_film's_energy_over_that_phase's_crystal_meV_per_cation": {"r²SCAN+rVV10": 419.5, "r²SCAN": 380.0, "PBEsol": 366.7, "LDA": 406.1}}, "r²SCAN+rVV10_stress": {"principal_strains_percent": [-0.69, -1.23], "energy_gained_by_freeing_the_lattice_meV_per_cation": 6.3}, "levels_eV": {"the_top's_vacuum_over_the_bottom's": {"r²SCAN+rVV10": 0.0, "r²SCAN": 0.0, "PBEsol": 0.0, "LDA": 0.0}}, "r²SCAN+rVV10_structure": {"about": "Coordinations are Hoppe's effective ones, with their weighted bond lengths. An anion's charge is Bader's, with its hydrogens'. A face's anions are those down to 1.2 Å under its outer layer of cations.", "space_group_within_0.05_A": "P2_1/c", "its_cut_leaves_two_like_faces": true, "the_crystal": {"coordination": 5.8, "bond_A": 1.899, "bader_charge_e": 2.52, "anions": ["6 O on 4 cations at 1.91 Å, -1.68 e"]}, "layers_of_cations_from_the_top": {"coordination": [3.9, 5.0, 5.5, 5.7, 5.9, 5.8, 5.8, 5.9, 5.7, 5.5, 5.0, 3.9], "bond_A": [1.801, 1.872, 1.882, 1.888, 1.893, 1.891, 1.891, 1.893, 1.888, 1.882, 1.873, 1.801], "bader_charge_e": [2.49, 2.51, 2.51, 2.52, 2.52, 2.52, 2.52, 2.52, 2.52, 2.51, 2.51, 2.49]}, "spacings_between_them_A": [1.387, 1.474, 1.337, 1.41, 1.365, 1.39, 1.365, 1.41, 1.337, 1.474, 1.387], "their_changes_from_the_crystal's_percent": [1.1, 7.5, -2.5, 2.8, -0.4, 1.4, -0.5, 2.8, -2.5, 7.5, 1.1], "each_face's_anions_and_any_foreign_ones_inside": {"top": ["2 O on 2 cations at 1.76 Å, -1.63 e", "4 O on 3 cations at 1.87 Å, -1.66 e"], "bottom": ["2 O on 2 cations at 1.76 Å, -1.63 e", "4 O on 3 cations at 1.87 Å, -1.66 e"]}, "cell_A": [[4.717, 0.0, 0.0], [0.0, 12.804, 0.0], [0.0, 0.0, 30.8]], "fractional_positions": {"O": "0.8984 0.4535 0.7722; 0.1049 0.9535 0.7721; 0.8041 0.7175 0.7552; 0.1984 0.2175 0.7552; 0.6563 0.0823 0.7406; 0.3461 0.5823 0.7406; 0.7672 0.2769 0.7094; 0.2352 0.7768 0.7094; 0.8011 0.5722 0.7000; 0.2012 0.0723 0.7000; 0.8255 0.9037 0.6994; 0.1767 0.4038 0.6994; 0.6730 0.0813 0.6587; 0.3291 0.5813 0.6587; 0.6757 0.7427 0.6556; 0.3266 0.2427 0.6556; 0.3150 0.9191 0.6551; 0.6871 0.4191 0.6551; 0.8564 0.9145 0.6157; 0.1457 0.4145 0.6157; 0.7982 0.2493 0.6129; 0.2038 0.7493 0.6129; 0.8437 0.5827 0.6067; 0.1584 0.0827 0.6067; 0.3440 0.2504 0.5715; 0.6580 0.7504 0.5715; 0.6952 0.0830 0.5673; 0.3068 0.5830 0.5673; 0.3511 0.9156 0.5633; 0.6508 0.4156 0.5633; 0.1549 0.0831 0.5258; 0.8469 0.5831 0.5258; 0.1935 0.4163 0.5221; 0.8083 0.9163 0.5221; 0.8473 0.2496 0.5189; 0.1545 0.7496 0.5189; 0.3472 0.9166 0.4811; 0.6543 0.4166 0.4811; 0.3082 0.2499 0.4779; 0.6935 0.7499 0.4779; 0.6547 0.0832 0.4742; 0.3469 0.5832 0.4742; 0.8509 0.2507 0.4367; 0.1506 0.7507 0.4367; 0.1949 0.0832 0.4327; 0.8065 0.5832 0.4327; 0.1577 0.4159 0.4285; 0.8437 0.9159 0.4285; 0.3433 0.5835 0.3933; 0.6579 0.0835 0.3933; 0.7034 0.4170 0.3871; 0.2978 0.9170 0.3871; 0.3559 0.2518 0.3843; 0.6453 0.7518 0.3843; 0.8145 0.2472 0.3449; 0.1866 0.7472 0.3449; 0.1751 0.4236 0.3444; 0.8259 0.9236 0.3444; 0.1724 0.0849 0.3413; 0.8286 0.5849 0.3413; 0.3250 0.2625 0.3007; 0.6760 0.7625 0.3006; 0.3005 0.5940 0.3000; 0.7005 0.0941 0.3000; 0.2664 0.8894 0.2906; 0.7345 0.3894 0.2906; 0.1555 0.0840 0.2594; 0.8453 0.5840 0.2594; 0.6975 0.9488 0.2448; 0.3033 0.4488 0.2448; 0.3970 0.7128 0.2278; 0.6032 0.2128 0.2278", "Al": "0.9771 0.5797 0.7519; 0.0255 0.0797 0.7519; 0.0066 0.3400 0.7459; 0.9959 0.8400 0.7459; 0.5320 0.6894 0.7100; 0.4705 0.1894 0.7099; 0.5231 0.9891 0.6979; 0.4790 0.4891 0.6979; 0.9816 0.3120 0.6588; 0.0206 0.8119 0.6588; 0.0126 0.0174 0.6533; 0.9896 0.5174 0.6533; 0.5018 0.1474 0.6135; 0.5003 0.6474 0.6135; 0.5101 0.8510 0.6118; 0.4920 0.3510 0.6118; 0.9979 0.1851 0.5673; 0.0041 0.6851 0.5673; 0.9987 0.4802 0.5665; 0.0032 0.9802 0.5665; 0.5015 0.8143 0.5228; 0.5003 0.3143 0.5228; 0.5027 0.0191 0.5223; 0.4992 0.5190 0.5223; 0.0025 0.1472 0.4777; 0.9991 0.6472 0.4777; 0.0014 0.3520 0.4772; 0.0003 0.8520 0.4772; 0.4985 0.6861 0.4335; 0.5030 0.1861 0.4335; 0.4975 0.9811 0.4327; 0.5038 0.4811 0.4327; 0.9915 0.8153 0.3882; 0.0097 0.3153 0.3882; 0.0013 0.0189 0.3865; 0.9999 0.5189 0.3865; 0.5120 0.1488 0.3467; 0.4891 0.6488 0.3467; 0.5200 0.3543 0.3412; 0.4811 0.8543 0.3412; 0.0226 0.1772 0.3022; 0.9784 0.6772 0.3021; 0.0312 0.4769 0.2901; 0.9696 0.9769 0.2900; 0.5056 0.8262 0.2541; 0.4951 0.3262 0.2541; 0.4761 0.5866 0.2481; 0.5246 0.0866 0.2481"}}, "run_times": ["a crystal's r²SCAN+rVV10 relaxation in VASP, with steps from PET-MAD (10 atoms): 409 s on 8 vCPUs (AMD EPYC).", "a search of the faces with the learned potential PET-MAD, 4 runs (120 atoms): 308 to 1,105 s each on 16 vCPUs (AMD EPYC, Intel Xeon).", "a film's r²SCAN+rVV10 relaxation in VASP, with steps from PET-MAD, 7 runs (120 atoms): 899 to 1,679 s each on 32 vCPUs (AMD EPYC).", "relaxations with the learned potential PET-MAD, 4 runs (120 atoms): 42 to 69 s each on 8 vCPUs (AMD EPYC).", "a film's single points in VASP, in r²SCAN+rVV10, r²SCAN, PBEsol and the LDA, with Bader's charges by critic2 (120 atoms): 1,504 s on 32 vCPUs (AMD EPYC).", "a crystal's single points in VASP, in r²SCAN+rVV10, r²SCAN, PBEsol and the LDA, with Bader's charges by critic2, 2 runs (10 atoms): 185 to 321 s each on 8 vCPUs (AMD EPYC).", "a crystal's one-shot HSE06 single point in VASP, after one in r²SCAN+rVV10 (10 atoms): 212 s on 8 vCPUs (AMD EPYC).", "a crystal's one-shot HSE06 single point in VASP, after one in r²SCAN+rVV10 (10 atoms): 375 s on 16 vCPUs (AMD EPYC)."]}